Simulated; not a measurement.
{"formula": "HgSnTeO6", "space_group": "P-31c", "property": "Mössbauer parameters", "of": {"nucleus": "119Sn"}, "method": {"name": "r²SCAN", "program": "dft", "known_error": "In our tests its isomer shifts missed 27 measured ones by 0.12 mm/s on average, and its splittings were typically a quarter off, and too large for tin(II)."}, "notes": ["The parameters are for atoms at rest. Velocities are for the γ ray of 23.87 keV. The splitting has the sign of eQVzz, for the excited level's tabulated quadrupole moment Q of −132 mb (Stone, IAEA, INDC(NDS)-0833, 2021).", "The isomer shift is against CaSnO₃ or SnO₂, from the density at the nucleus by a straight line that is fitted to the measured shifts of 27 sites. How well it ranks similar crystals hasn't been tested.", "Spin–orbit coupling is left out, which can move the gradients at and beside Hg, Sn and Te. In our tests it moved some heavy elements' by next to nothing, and Bi's in Bi₂Se₃ by over half.", "The remaining notes are on the crystal's structure and ground state.", "The gap of an oxide of Zn, Cd, In or tetravalent Sn in r²SCAN is often half the real one."], "structure": {"cell": {"a": 5.325, "c": 9.772}, "sites": [["Hg", "2b", 0, 0, 0], ["Sn", "2c", "1/3", "2/3", 0.25], ["Te", "2d", "2/3", "1/3", 0.25], ["O", "12i", 0.0184, 0.3792, 0.6395]], "relaxed_in": "r²SCAN", "starting_structure": "a calculated one from the Alexandria database"}, "values": {"sites": {"Sn": {"isomer_shift_mm_per_s": 0.15, "quadrupole_splitting_mm_per_s": -0.6, "Vzz_1e21_V_per_m2": 7.26, "asymmetry": 0, "Vzz_axis": "along c"}}}, "ground_state": {"method": "r²SCAN", "program": "dft", "energy_above_hull_meV_per_atom": 11, "magnetic_order": "none"}, "notes_on_the_results": {"notes": ["By Löwdin's projections, Sn's valence shell holds 0.83 s and 1.46 p electrons, of which the p orbital along the axis of Vzz holds 0.47 electrons, and the two across it 0.49 each on average. These counts move charge from anions to cations, so they compare only between sites with like neighbours, and to about 0.03 electron. In our tests an imbalance of under 0.2 electron followed the gradient poorly. In a few test crystals an s electron was worth about +3.6 mm/s of shift, and a p electron −0.4."]}, "run_times": {"this_property": ["r²SCAN single point with electric field gradients (18 atoms, 196 k-points): 20 s on 4 vCPUs (Intel Xeon).", "r²SCAN single point (18 atoms, 196 k-points): 25 s on 4 vCPUs (Intel Xeon).", "Together these used 3.0 vCPU-minutes."]}}